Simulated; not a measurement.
{"material": "amorphous B₇₈N₂₂ at 2.094 g/cm³", "nominal_atomic_percent": {"B": 78.0, "N": 22.0}, "how_its_cells_were_made": "Learned potentials (NEPs) cooled 6 melts of about 100 atoms (starting temperature 3100 to 3300 K) at 6.8 to 28 K/ps, at the stated density. Of several coolings of each, the amorphous one of lowest energy was annealed by the learned potential PET-MAD. The amorphous ones were 5 from NEP89. VASP, in r²SCAN+rVV10 without spin, then relaxed each glass's atoms at 0 K. Springs hindered gas molecules from forming while it was hot. The density is an input. So fast a quench leaves far more dangling bonds than a real film has, and the composition may really crystallise or unmix.", "caution": "Some of these results are doubtful; see the notes after them.", "remarks": ["Some of these results are doubtful; see the notes after them."], "cell": "Number 5 of 5. One cell's values scatter about the glass's.", "atoms_in_the_cell": {"B": 78, "N": 22}, "structure": {"method": "A learned potential's quench, last relaxed in r²SCAN+rVV10 by our DFT code.", "cubic_cell_side_angstrom": 9.701, "positions_angstrom": {"B": [[4.3, 7.92, 2.21], [6.47, 5.82, 5.46], [0.12, 7.94, 2.21], [3.79, 2.59, 6.78], [9.29, 5.55, 0.03], [1.31, 4.44, 3.06], [7.98, 9.54, 3.8], [0.68, 4.99, 8.35], [4.0, 5.25, 3.72], [1.76, 3.13, 4.21], [9.38, 4.65, 5.44], [3.02, 5.19, 2.25], [4.93, 8.08, 6.8], [0.75, 3.25, 5.66], [0.33, 2.06, 4.39], [9.25, 7.18, 3.74], [8.16, 4.36, 4.19], [7.78, 7.95, 4.29], [1.17, 5.53, 0.38], [4.99, 6.9, 0.97], [4.38, 0.49, 8.04], [4.1, 0.39, 5.6], [2.15, 6.0, 8.5], [6.8, 7.77, 0.5], [0.67, 2.82, 2.76], [0.65, 1.01, 8.87], [0.91, 6.26, 7.17], [3.17, 6.83, 3.11], [8.75, 2.98, 5.19], [5.06, 8.13, 9.27], [4.34, 2.7, 9.28], [5.81, 5.33, 1.6], [2.88, 4.53, 8.17], [5.08, 7.12, 5.46], [0.18, 9.61, 2.43], [1.33, 4.73, 4.82], [1.97, 6.25, 5.7], [4.42, 0.5, 0.81], [3.25, 2.36, 4.34], [8.14, 1.29, 3.35], [0.82, 8.55, 3.84], [9.12, 5.12, 6.99], [0.03, 0.38, 4.11], [7.77, 4.87, 9.47], [0.91, 7.99, 9.11], [4.08, 0.44, 3.17], [8.39, 4.79, 1.36], [0.44, 7.05, 0.81], [2.07, 6.97, 0.15], [1.76, 4.28, 1.32], [8.91, 1.18, 6.77], [7.44, 3.24, 6.91], [6.78, 7.12, 7.94], [4.25, 5.21, 0.79], [4.37, 2.67, 2.1], [7.86, 4.54, 7.89], [9.61, 5.5, 3.91], [8.68, 2.82, 3.41], [3.27, 6.77, 1.28], [9.18, 4.3, 2.69], [6.22, 7.31, 4.31], [9.65, 8.78, 7.5], [1.97, 7.4, 4.25], [4.59, 4.32, 2.35], [0.72, 1.43, 1.7], [7.34, 5.89, 6.96], [4.81, 4.46, 7.65], [6.32, 4.57, 7.05], [5.73, 5.37, 3.32], [3.1, 4.96, 5.49], [8.23, 8.17, 2.63], [5.93, 7.09, 2.47], [4.52, 7.98, 4.08], [3.55, 6.5, 4.87], [8.93, 7.06, 9.07], [0.9, 2.86, 7.31], [8.91, 8.9, 5.1], [1.56, 3.09, 0.14]], "N": [[7.07, 7.8, 1.83], [6.78, 4.98, 4.34], [1.58, 3.63, 8.4], [3.58, 4.14, 6.79], [4.49, 1.98, 0.81], [0.05, 7.34, 7.79], [1.1, 1.75, 0.33], [0.13, 1.76, 7.75], [4.58, 9.49, 9.28], [8.99, 9.47, 6.49], [7.56, 7.64, 9.04], [4.15, 9.37, 4.37], [7.94, 2.16, 6.2], [3.93, 1.87, 3.19], [4.2, 4.24, 9.12], [5.39, 7.54, 8.03], [7.04, 4.91, 0.96], [4.4, 9.44, 6.83], [0.63, 9.32, 8.66], [3.7, 1.81, 5.61], [4.16, 1.96, 8.04], [4.23, 9.42, 1.97]]}}, "density": {"method": "It's an input.", "g_per_cm3": 2.09}, "pressure": {"method": "The static pressure at that density, in r²SCAN+rVV10 by our DFT code.", "known_error": "It was within 1.5 GPa of VASP's in 19 films. It depends on the quench, and isn't a prediction of a deposited film's stress.", "gpa": 0.2}, "thermal_conductivity": {"method": "Calculated by the harmonic theory of Allen and Feldman, in r²SCAN+rVV10 without spin, by our plane-wave PAW DFT code. That relaxed the cell's atoms again at its volume, to 0.003 eV/Å, and found its force constants by perturbation theory, at 500 eV and the k-point (¼, ¼, ¼). They were interpolated to 4×4×4 wavevectors, with the long-ranged forces of the Born charges. A mode's diffusivity sums its couplings to the others by the heat flux, and we gave that sum's delta function a Gaussian's standard deviation of 2.2 meV, which is four spacings of the lower half of the modes. The modes have Bose–Einstein statistics, and the structure is frozen at every temperature. Anharmonicity, the long free paths of sound waves, any electrons' heat and a film's interfaces are left out.", "known_error": "It failed its check, and can read far too low. For 17 films of silicon nitride, silicon and carbon at room temperature, it gave a median 0.7 of the measured value, and 0.4 to 1.0 for eight in ten. It told them apart no better than one constant does. Hydrogenated silicon came out at a third of the measured value, and a bulk diamond-like carbon at under a tenth. Three carbon films read 0.8 to 1.5 at room temperature, and 0.4 to 0.9 at 100 K.", "cautions": ["Some of these results are doubtful; see the notes after them."], "at_300_k_w_per_m_k": 1.45, "along_x_y_and_z_at_300_k_w_per_m_k": [0.95, 1.5, 1.92], "by_temperature_w_per_m_k": {"100 K": 0.424, "150 K": 0.733, "200 K": 1.02, "250 K": 1.26, "300 K": 1.45, "400 K": 1.73, "500 K": 1.9, "600 K": 2.02}, "notes_on_the_results": {"cautions": ["In this cell, halving or doubling the Gaussian changes the value at 100 K by 20%."]}}, "dielectric_response": {"method": "Perturbation theory in r²SCAN+rVV10 by our DFT code, on a shifted 2×2×2 mesh, with the ions' part from the harmonic modes at Γ. One soft mode can dominate that part in a cell.", "known_error": "These weren't checked against measurements, and defect levels in a quenched cell's gap can inflate them. In 16 cells the electronic constant was a median 7% above that of a method in VASP, and the static one 11%.", "electronic_dielectric_constant": 8.1, "static_dielectric_constant": 10.8, "mean_born_charges_e": {"B": 0.64, "N": -2.27}}, "notes_on_the_results": {"caution": ["Some or all of this glass's cells have partly unmixed, into domains about as wide as a cell. So the values can depend on the cell's size, and needn't be a uniform glass's."], "remarks": ["1 of the 6 melts ended with crystallites or stacked layers, and is left out."]}, "run_times": ["r²SCAN+rVV10 relaxation, perturbation theory with a field and Allen–Feldman sums in our DFT code (100 atoms): 379 s on 16 vCPUs (AMD EPYC)."]}